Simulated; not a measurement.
{"formula": "Sr2Pt4P3", "space_group": "I-4m2", "property": "relaxed structure and formation energy", "method": {"name": "r²SCAN", "program": "our DFT code", "known_error": "On compounds other than oxides and halides in our tests, it missed measured formation enthalpies by 0.06 eV per atom and volumes by 1.6% on average. Its competing phases and elements may have used one too. Put on one zero, their energies agreed within 0.13 meV per atom in nine of ten, but about one magnetic run in fifty ended in another state."}, "notes": ["A learned potential took the relaxation's first steps, and DFT finished it. No distortion of lower symmetry was looked for, except any that an order of spins or orbitals brings, so the crystal may be unstable against one.", "The values with spin–orbit coupling rest on a further run, with no atom moved. All the others leave it out. In our tests on six compounds, our DFT code and VASP differed by 0.01 eV per atom on average in the coupling's effect on the formation energy.", "The hull is built from a list of measured and predicted phases of these elements, in the same method. Most of those were relaxed by a learned potential and then loosely by DFT, which in a few left the potential's cell as it was.", "In our tests the cohesive energies of 22 transition metals missed by 0.4 eV per atom on average, and a compound carries its elements' errors in proportion.", "The states at the Fermi level are averaged over about 0.1 eV.", "A label such as Pt1 counts that element's sites, in the structure's order.", "The formation energy is relative to fcc Sr (ferromagnetic in r²SCAN, unlike the real metal; the moments lower that metal by about 8 meV per Sr atom), fcc Pt and black P (measured enthalpies usually start from red P or else from white P, which lies higher).", "Our list of phases has no other structure of this formula, so none was compared."], "values": {"formation_energy_eV_per_atom": -1.042, "energy_above_hull_meV_per_atom": 12, "cohesive_energy_eV_per_atom": 5.09, "band_gap_eV": 0.0, "states_at_fermi_level_per_eV_per_atom": 0.53, "unenhanced_sommerfeld_coefficient_mJ_per_K2_per_mol_of_atoms": 1.25, "density_g_per_cm3": 10.26, "volume_Å3_per_atom": 18.85, "magnetic_order": "none", "formation_energy_with_spin_orbit_eV_per_atom": -1.011, "band_gap_with_spin_orbit_eV": 0.0, "states_at_fermi_level_with_spin_orbit_per_eV_per_atom": 0.51, "dimensions_of_bonding": 3, "is_polar": false, "nearest_neighbours_Å": {"Pt–P": 2.34, "Sr–P": 3.13}, "neighbours": {"Sr": "6 P (2 at 3.13 and 4 at 3.16 Å) and 8 Pt (4 at 3.23 and 4 at 3.25 Å) [SrP₆ trigonal prism]", "Pt1": "3 P (1 at 2.34 and 2 at 2.36 Å) [PtP₃ trigonal plane]", "Pt2": "4 P at 2.52 Å, 4 Pt at 2.97 Å and 4 Sr at 3.25 Å", "P1": "4 Pt at 2.36 Å and 4 Sr at 3.13 Å [distorted PPt₄Sr₄ triangular dodecahedron]", "P2": "5 Pt (1 at 2.34 and 4 at 2.52 Å) and 4 Sr at 3.16 Å"}, "lowest_mixture_of_other_formulas": [{"formula": "SrPt3P", "space_group": "P4/nmm", "share_of_atoms": 0.389, "formation_energy_eV_per_atom": -0.937, "structure_is_from": "our own calculations"}, {"formula": "SrPtP", "space_group": "P2_13", "share_of_atoms": 0.367, "formation_energy_eV_per_atom": -1.261, "structure_is_by_analogy": true}, {"formula": "SrPt4P6", "space_group": "C2/c", "share_of_atoms": 0.244, "formation_energy_eV_per_atom": -0.93, "structure_is_from": "the Materials Project"}], "energy_above_that_mixture_meV_per_atom": 12}, "structure": {"cell": {"a": 4.202, "c": 19.22}, "sites": [["Sr", "4e", 0, 0, 0.129], ["Pt", "4e", 0, 0, 0.3056], ["Pt", "4f", 0, 0.5, 0.4998], ["P", "2c", 0, 0.5, 0.25], ["P", "4e", 0, 0, 0.4275]], "relaxed_in": "r²SCAN", "before_relaxation": {"source": "a calculated one, made by putting other elements into a structure from the Materials Project or the Crystallography Open Database and relaxing it with the learned potential PET-OMat", "space_group": "I-4m2", "cell": {"a": 4.21, "c": 19.438}, "sites": [["Sr", "4e", 0, 0, 0.1305], ["Pt", "4e", 0, 0, 0.3061], ["Pt", "4f", 0, 0.5, 0.5011], ["P", "2c", 0, 0.5, 0.25], ["P", "4e", 0, 0, 0.4273]]}}, "notes_on_the_results": {"notes": ["Through its 6 P, Sr shares faces with 2 Sr, edges with 2 Sr and 9 Pt, and corners with 8 Sr (Sr–P–Sr 123 to 140°) and 10 Pt. Through its 3 P, Pt1 shares edges with 5 Sr, and corners with 2 Sr and 10 Pt (Pt–P–Pt 102 to 126°). Through its 4 P, Pt2 shares edges with 4 Sr and 6 Pt, and corners with 8 Sr and 4 Pt (Pt–P–Pt 123 to 124°).", "No lower state came from starting with parallel or opposed spins. The first, coarse run had moments, which died in the relaxation."]}, "run_times": {"relaxation_and_ground_state": ["The learned potential PET-MAD, first guess at the structure, which DFT may not use (9 atoms): 16 s on 4 vCPUs (AMD EPYC).", "Our DFT code, r²SCAN single point, 9 runs: from 12 s (9 atoms, 243 k-points, light settings) to 58 s (18 atoms, 100 k-points, spin-polarised, light settings) on 4 vCPUs (AMD EPYC), summing to 3.7 min.", "Our DFT code, r²SCAN single point, 2 runs (18 atoms, 100 k-points, spin-polarised, light settings): 24 to 58 s each on 16 vCPUs (AMD EPYC).", "Our DFT code, r²SCAN relaxation, 2 runs (9 atoms, 243 k-points, spin-polarised, 6 steps): 18 to 22 s each on 16 vCPUs (AMD EPYC).", "Our DFT code, r²SCAN single point with band energies (9 atoms, 256 k-points, bands at 157 k-points): 15 s on 16 vCPUs (AMD EPYC).", "Our DFT code, r²SCAN single point with density of states (9 atoms, 147 k-points, 1,176-point k-mesh for the density of states): 28 s on 4 vCPUs (AMD EPYC).", "Our DFT code, r²SCAN+SOC single point with density of states (9 atoms, 147 k-points, 1,176-point k-mesh for the density of states): 38 s on 16 vCPUs (AMD EPYC).", "Together these used 65 vCPU-minutes."]}}